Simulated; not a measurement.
{"formula": "K5SbO4Br2", "space_group": "Amm2", "property": "relaxed structure and formation energy", "method": {"name": "r²SCAN+rVV10", "program": "dft"}, "notes": ["A learned potential took the relaxation's first steps, and DFT finished it. No distortion of lower symmetry was looked for, except any that an order of spins or orbitals brings, so the crystal may be unstable against one.", "The values with spin–orbit coupling rest on a further run, with no atom moved. All the others leave it out.", "The hull is built from a list of measured and predicted phases of these elements, in the same method. Most of those were relaxed by a learned potential and then loosely by DFT, which in a few left the potential's cell as it was.", "A label such as K1 counts that element's sites, in the structure's order.", "The formation energy is relative to bcc K, rhombohedral Sb, O₂ molecules and solid Br₂.", "Our list of phases has no other structure of this formula, so none was compared.", "The gap in r²SCAN+rVV10 is typically 20 to 30% too narrow, by our tests."], "structure": {"cell": {"a": 8.468, "b": 10.263, "c": 6.572}, "sites": [["K", "2a", 0, 0, 0], ["K", "8f", 0.3, 0.1792, 0.347], ["Sb", "2b", 0.5, 0, 0.8619], ["O", "4c", 0.3231, 0, 0.0382], ["O", "4e", 0.5, 0.1476, 0.688], ["Br", "4d", 0, 0.182, 0.6181]], "relaxed_in": "r²SCAN+rVV10", "before_relaxation": {"source": "a calculated one from the Alexandria database", "space_group": "Amm2", "cell": {"a": 8.652, "b": 10.62, "c": 6.768}, "sites": [["K", "2a", 0, 0, 0], ["K", "8f", 0.2987, 0.18, 0.368], ["Sb", "2b", 0.5, 0, 0.8944], ["O", "4c", 0.324, 0, 0.0683], ["O", "4e", 0.5, 0.1459, 0.725], ["Br", "4d", 0, 0.1879, 0.6352]]}}, "values": {"formation_energy_eV_per_atom": -1.768, "energy_above_hull_meV_per_atom": 83, "cohesive_energy_eV_per_atom": 3.58, "band_gap_eV": 2.82, "gap_is_direct": false, "least_direct_gap_eV": 2.98, "density_g_per_cm3": 3.15, "volume_Å3_per_atom": 23.8, "magnetic_order": "none", "formation_energy_with_spin_orbit_eV_per_atom": -1.765, "band_gap_with_spin_orbit_eV": 2.8, "least_direct_gap_with_spin_orbit_eV": 2.93, "dimensions_of_bonding": 3, "is_polar": true, "nearest_neighbours_Å": {"Sb–O": 1.89, "K–O": 2.67, "K–Br": 3.1}, "neighbours": {"K1": "2 O at 2.75 Å (170° apart) and 4 Br (2 at 3.13 and 2 at 3.35 Å)", "K2": "4 O (3 at 2.67 to 2.83 and 1 at 3.53 Å), 2 Br at 3.10 and 3.28 Å and 1 K at 3.39 Å [1 more O at 4.21 Å]", "Sb": "4 O (2 at 1.89 and 2 at 1.90 Å) [SbO₄ tetrahedron, angles 105 to 112°]", "O1": "1 Sb at 1.89 Å and 5 K (3 at 2.75 and 2 at 3.53 Å)", "O2": "1 Sb at 1.90 Å and 4 K (2 at 2.67 and 2 at 2.83 Å)", "Br": "6 K at 3.10 to 3.35 Å"}, "shortest_distances_of_other_pairs_Å": {"K–Sb": 3.7}, "lowest_mixture_of_other_formulas": [{"formula": "K3SbO4", "space_group": "P-1", "share_of_atoms": 0.667, "formation_energy_eV_per_atom": -1.788, "structure_is_by_analogy": true}, {"formula": "KBr", "space_group": "Fm-3m", "share_of_atoms": 0.333, "formation_energy_eV_per_atom": -1.979, "structure_is_from": "the Materials Project"}], "energy_above_that_mixture_meV_per_atom": 83}, "notes_on_the_results": {"notes": ["No moments survive from a start with parallel spins.", "The band gap is indirect, from the zone-boundary point k = (0, 1, 0) to Γ. The least direct gap lies at Γ. Here k is in the reciprocal axes of the conventional cell."], "on_the_method": {"known_error": "On compounds with a large volume per atom in our tests, it missed measured formation enthalpies by 0.06 eV per atom and volumes by 1.7% on average. Its competing phases and elements may have used any of our builds. Put on one zero, their energies agreed within 0.13 meV per atom in nine of ten, but about one magnetic run in fifty ended in another state."}}, "run_times": {"relaxation_and_ground_state": ["The learned potential PET-MAD, first guess at the structure, which DFT may not use (12 atoms): 19 s on 4 vCPUs (AMD EPYC).", "r²SCAN+rVV10 single point, 3 runs (12 atoms): from 8 s (24 k-points) to 16 s (45 k-points, spin-polarised) on 4 vCPUs (AMD EPYC), summing to 35 s.", "r²SCAN+rVV10 relaxation (12 atoms, 45 k-points, 5 steps): 11 s on 16 vCPUs (Intel Xeon).", "r²SCAN+rVV10 single point with band energies (12 atoms, 45 k-points, bands at 53 k-points): 10 s on 16 vCPUs (Intel Xeon).", "r²SCAN+rVV10 single point with band energies (12 atoms, 45 k-points, bands at 8 k-points): 12 s on 4 vCPUs (AMD EPYC).", "r²SCAN+rVV10+SOC single point with band energies (12 atoms, 24 k-points, bands at 10 k-points): 6 s on 16 vCPUs (AMD EPYC).", "Together these used 12 vCPU-minutes."]}}